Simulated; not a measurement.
{"formula": "Ba2Pt2Zn", "space_group": "Immm", "property": "optical response and colour of a metal", "method": {"name": "r²SCAN", "program": "dft", "known_error": "In our tests on 21 metals, its reflectance near 633 nm missed the measured one by 4 percentage points in the median, but by 19 to 28 in copper, TiN and AuAl₂, and in an earlier test by 38 in VN."}, "notes": ["The spectrum is that of independent particles, without local fields or spin–orbit coupling. The free electrons' damping isn't calculated, but taken as 0.1 eV. The transitions between bands are smeared by 0.1 eV, and their lifetimes, which would smooth peaks and dips, are left out.", "A reflectance is a flat surface's at normal incidence, and the colour is that of its mirror reflection in daylight. They and ε are means over polarisations. The film is free-standing and has that mean ε, and the sunlight is AM1.5G. The sphere is far smaller than the wavelength, and a value for a range is a mean over photon energy. The dip is the lowest clear local minimum from 390 to 750 nm, and its place is only rough.", "The lowest plasmon is taken as the first energy at which ε₁ rises through zero with an ε₂ under 2, or under 5 if that zero is sharp. The strongest peak of energy loss can lie far higher. Over 8 eV ε₁ often grazes zero, so the plasmon can be many eV wide, and another zero could have counted. Its energy hasn't been tested against measurement."], "values": {"unscreened_plasma_energy_of_free_electrons_eV": 4.14, "least_unscreened_plasma_energy_over_polarisations_eV": 2.92, "polarisation_of_plasmon_and_onset": "along a", "lowest_plasmon_eV": 9.65, "interband_onset_eV": null, "reflectance_percent": {"450 nm": 42, "550 nm": 43, "633 nm": 42, "650 nm": 42}, "permittivity_at_633_nm": {"ε1": 2.4, "ε2": 12}, "dip_in_reflectance": {"wavelength_nm": 390, "reflectance_percent": 39}, "interband_ε2": {"0.5 eV": 32, "0.75 eV": 26, "1 eV": 16, "1.25 eV": 14, "1.5 eV": 12, "2 eV": 12, "3 eV": 8.1, "5 eV": 5.8}, "colour_CIELAB": {"L*": 71, "a*": -2, "b*": 1, "C*": 2}, "sunlight_absorbed_by_an_opaque_piece_percent": 50, "daylight_through_a_10_nm_film_percent": 36, "width_of_hyperbolic_range_eV": 0.0, "absorption_of_a_small_sphere_in_water_um2_per_um3": {"400 to 700 nm": 19, "700 to 1350 nm": 9.0}, "mean_interband_ε2_from_800_to_2500_nm": 19}, "structure": {"cell": {"a": 4.512, "b": 5.867, "c": 9.829}, "sites": [["Ba", "4i", 0, 0, 0.3117], ["Pt", "4g", 0, 0.2362, 0], ["Zn", "2b", 0, 0.5, 0.5]], "relaxed_in": "r²SCAN", "starting_structure": "a calculated one from the Alexandria database"}, "ground_state": {"method": "r²SCAN", "program": "dft", "energy_above_hull_meV_per_atom": 62, "magnetic_order": "none"}, "notes_on_the_results": {"notes": ["The free electrons' plasma energy is 4.14 eV (5.0 along a, 4.2 along b and 2.9 along c). The plasmon is given for light polarised along a, where the crystal conducts best. That polarisation's ε₁ first rises through zero at 2.00 eV, but with an ε₂ of 8.8 that is too damped to count as a plasmon. The lowest zero that is sharp, or has little loss, is the plasmon at 9.65 eV.", "Up to 8 eV, the mean ε₂ of the transitions between bands has a local peak of 9.7 at 3.6 eV. For light polarised along a, the ε₂ of the transitions between bands is already over 1 at 0.3 eV, the lowest energy that is looked at, so no onset is given. A clear window, in which it stays under 1 just above the plasmon, is looked for only where the plasmon lies under 5 eV.", "At 633 nm, by axis, ε is −0.55 + 8.6i along a, 0.15 + 19i along b and 7.7 + 8.0i along c. Depending on the polarisation, it reflects 41% along a, 53% along b and 33% along c, a contrast of 20 points.", "The absorption of a small sphere of it in water has no strong, clear peak between 0.5 and 5 eV, but rises to 78 μm² per μm³ by 5 eV. The sphere's plasmon needs ε₁ near −3.5 and a small ε₂.", "From 1.20 eV to 4.80 eV, ε₁ is negative for one polarisation and positive for another, and that is the widest of several such stretches. But to count as hyperbolic it has to be larger in size than ε₂ in both, and no such range is 0.05 eV wide. Within that stretch it comes nearest at 1.60 eV, where ε is −8.3 + 12i along a, −1.7 + 17i along b and 4.9 + 5.1i along c."]}, "run_times": {"this_property": ["r²SCAN single point with independent-particle optics (5 atoms, 576 k-points, 288-point k-mesh for the optics, 92 bands, k·p interpolation between the k-points): 1.8 min on 4 vCPUs (Intel Xeon)."]}}